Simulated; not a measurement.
{"material": "amorphous Sn₂₉In₂₈Al₂₅Zn₁₈ oxide", "nominal_atomic_percent": {"Al": 9.78, "In": 10.96, "O": 60.86, "Sn": 11.35, "Zn": 7.05}, "how_its_cells_were_made": "The learned potential PET-MAD-S 1.6 cooled 6 melts of about 98 atoms (starting temperature 3300 to 4200 K) at 73 to 92 K/ps, with its pressure corrected to DFT's, to 45% of their starting temperature, and then to 300 K in a few ps. VASP, in r²SCAN+rVV10 without spin, then relaxed each glass's atoms and volume at 0 K. Springs kept the hot anions from pairing. So fast a quench leaves more disorder than a real glass has, and the composition may really crystallise or unmix.", "cell": "Number 5 of 6. One cell's values scatter about the glass's.", "atoms_in_the_cell": {"Al": 10, "In": 12, "O": 62, "Sn": 11, "Zn": 7}, "structure": {"method": "A learned potential's quench, last relaxed in r²SCAN+rVV10 by our DFT code.", "cubic_cell_side_angstrom": 10.822, "positions_angstrom": {"Al": [[0.07, 3.62, 1.75], [0.82, 6.26, 0.4], [7.1, 5.39, 2.05], [9.54, 0.77, 4.77], [9.3, 7.9, 10.8], [8.63, 1.5, 2.16], [3.48, 3.95, 8.67], [2.8, 1.05, 9.62], [5.5, 2.43, 3.06], [10.31, 9.67, 2.11]], "In": [[4.22, 1.9, 5.7], [0.37, 0.51, 7.39], [1.12, 3.06, 4.86], [4.97, 8.0, 1.25], [3.34, 9.6, 7.63], [5.74, 7.19, 6.13], [6.03, 3.12, 0.27], [3.26, 4.43, 1.14], [7.67, 8.43, 3.24], [9.8, 8.54, 6.4], [2.7, 1.35, 2.12], [7.86, 3.94, 4.72]], "O": [[8.04, 8.95, 10.1], [0.95, 9.25, 3.01], [7.47, 0.21, 8.42], [5.4, 7.45, 10.17], [5.34, 8.86, 7.44], [0.22, 7.69, 10.44], [2.69, 0.42, 6.18], [9.46, 5.22, 5.27], [1.5, 1.15, 3.76], [2.28, 2.69, 9.19], [10.74, 10.13, 0.42], [4.43, 4.21, 10.16], [9.19, 8.33, 1.7], [0.35, 4.24, 3.35], [6.42, 5.66, 4.92], [2.86, 8.42, 9.28], [5.42, 1.23, 10.5], [7.29, 4.68, 0.48], [7.8, 8.15, 7.18], [8.48, 10.52, 5.67], [10.69, 4.8, 0.42], [9.99, 4.1, 8.86], [6.5, 7.01, 2.21], [5.78, 4.34, 2.61], [9.42, 0.04, 3.04], [1.63, 10.72, 8.92], [10.02, 9.74, 8.18], [6.03, 9.6, 2.12], [8.62, 5.25, 2.87], [0.05, 10.21, 5.52], [6.32, 8.93, 4.86], [6.99, 2.93, 9.08], [9.33, 7.83, 4.39], [3.87, 6.32, 5.56], [10.52, 1.91, 5.95], [8.6, 6.57, 9.86], [1.12, 4.47, 6.46], [2.1, 8.51, 6.38], [3.6, 5.97, 2.72], [3.21, 3.49, 4.65], [5.8, 3.07, 4.72], [4.66, 3.11, 7.59], [2.98, 5.56, 8.09], [8.17, 3.8, 6.87], [2.44, 5.91, 0.01], [8.29, 0.47, 0.59], [0.64, 6.67, 2.1], [1.25, 6.7, 4.57], [4.05, 0.5, 8.54], [9.69, 2.54, 1.27], [5.81, 0.83, 6.53], [10.12, 1.5, 9.06], [3.38, 9.0, 3.97], [6.11, 6.1, 7.91], [1.63, 2.99, 1.17], [8.72, 2.18, 3.95], [0.01, 6.81, 7.2], [2.91, 8.38, 1.24], [6.83, 1.86, 2.07], [4.49, 0.99, 3.67], [2.68, 0.24, 0.38], [4.24, 2.69, 1.77]], "Sn": [[10.26, 6.12, 3.69], [7.03, 7.51, 9.0], [6.91, 9.98, 6.65], [4.63, 4.95, 4.26], [2.25, 7.55, 3.0], [1.84, 10.11, 4.7], [1.66, 9.31, 10.55], [5.8, 1.39, 8.51], [10.07, 4.94, 7.09], [9.1, 10.67, 9.73], [2.0, 6.44, 6.48]], "Zn": [[8.92, 4.72, 10.4], [0.46, 2.99, 9.96], [3.71, 6.69, 9.5], [6.41, 4.27, 7.71], [8.73, 2.55, 8.24], [5.05, 10.0, 3.8], [6.42, 0.16, 0.89]]}}, "density": {"method": "The volume that VASP's r²SCAN+rVV10 gave after the learned potential's quench.", "known_error": "It was 4% from the measured density (root mean square) in 45 oxide glasses and dense films.", "g_per_cm3": 5.77}, "thermal_conductivity": {"method": "Calculated by the harmonic theory of Allen and Feldman, in r²SCAN+rVV10 without spin, by our plane-wave PAW DFT code. That relaxed the cell's atoms again at its volume, to 0.003 eV/Å, and found its force constants by perturbation theory, at 500 eV and Γ. They were interpolated to 4×4×4 wavevectors, with the long-ranged forces of the Born charges. A mode's diffusivity sums its couplings to the others by the heat flux, and we gave that sum's delta function a Gaussian's standard deviation of 1.1 meV, which is four spacings of the lower half of the modes. The modes have Bose–Einstein statistics, and the structure is frozen at every temperature. Anharmonicity, the long free paths of sound waves, any electrons' heat and a film's interfaces are left out.", "known_error": "It usually reads low, and it failed its check on films. For about 55 bulk oxide glasses at room temperature, it gave a median 0.8 of the measured value, and 0.65 to 1.1 for eight in ten. About a quarter of those were measured as diffusivities, which we multiplied by our own heat capacities. For 19 oxide and nitride films the median was 0.8 too, but that range was 0.5 to 1.6, and it predicted the changes between one laboratory's films no better than assuming none. In–Zn and In–Ga–Zn oxides read 0.45 to 0.75, and no oxide of Hf or Zr could be checked. Other temperatures are nearly unchecked, and the cold values can be much lower still, as Si₃N₄'s was at 100 K.", "at_300_k_w_per_m_k": 0.831, "along_x_y_and_z_at_300_k_w_per_m_k": [0.826, 0.858, 0.809], "by_temperature_w_per_m_k": {"100 K": 0.46, "150 K": 0.608, "200 K": 0.71, "250 K": 0.781, "300 K": 0.831, "400 K": 0.894, "500 K": 0.928, "600 K": 0.949}}, "dielectric_response": {"method": "Perturbation theory in r²SCAN+rVV10 by our DFT code, on a shifted 2×2×2 mesh, with the ions' part from the harmonic modes at Γ. One soft mode can dominate that part in a cell.", "known_error": "These weren't themselves checked against measurements. In 356 oxide cells both constants were a median 2% above those of a method in VASP, whose static constant erred by about 25% against measured oxides. That one was 1.6 to 1.8 times too high for five of nine films with much La or Zr, and only 0.4 to 0.6 of the four highest measured constants, those of Nb₂O₅, SrTa₂O₆, LaLuO₃ and a bismuth borate.", "electronic_dielectric_constant": 3.92, "static_dielectric_constant": 12.8, "mean_born_charges_e": {"Al": 2.81, "In": 3.25, "O": -2.03, "Sn": 3.98, "Zn": 2.16}}, "run_times": ["r²SCAN+rVV10 relaxation, perturbation theory with a field and Allen–Feldman sums in our DFT code (102 atoms): 594 s on 16 vCPUs (AMD EPYC)."]}